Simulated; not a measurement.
{"fragment": "SiH3N(CH3)2", "formula": "SiC2H9N", "covered_by": "PF3*, 5 in the cell, or 4.0 a nm²", "face": "tetragonal MoSi₂(112)", "about": "Part of a network of reactions for the thermal atomic layer deposition of MoSi2 on itself. The slab was cut from the crystal at rev-vdW-DF2's lattice (a = 3.215, c = 7.867 Å), and is 8.3 Å thick, with its lowest 57% of atoms held and Si outermost. In rev-vdW-DF2 it had the lowest surface energy of 19 endings of 9 low-index faces that aren't polar, each in its smallest cell, at chemical potentials midway between those of the film's equilibria with its two neighbouring solids. In rev-vdW-DF2's tests of this slab with Cl, CO and an adatom, a finer k-mesh than the energies' moved an energy of adsorption by up to 0.02 eV (1.8%), a wider cell (where the site was the same) by 0.03 eV (2.3%), and more held layers by 0.09 eV (7.4%), where the percentages are of those energies' mean size. Its outer atoms shift off their symmetric places, in patterns that lie within 0.02 eV a cell of one another. The film is taken to be this form of the crystal, though it may grow in another, or be amorphous.", "method": "Plane-wave PAW DFT in our DFT code. rev-vdW-DF2 made the structures and vibrations, from starts that learned potentials proposed, and r²SCAN+rVV10, optB88-vdW and RPBE are single points on those structures. optB88-vdW is close kin to rev-vdW-DF2, so their agreement shows little. RPBE has no dispersion, so it binds large fragments too weakly, to the slab and to each other. A star marks what is adsorbed. Energies are electronic, with no zero-point energy unless they say so. PET-MAD ran with D3 dispersion. The slab is Mo24Si60, with its lowest 48 atoms held, in a cell of 1.24 nm² by 30 Å, with a dipole correction. Its k-mesh is 2×2 shifted for structures and 3×3 for energies, which are extrapolated from a Gaussian smearing of 0.2 eV. Each energy had a search for lower electronic states. rev-vdW-DF2's also tested for a magnet, and the other methods have spin only where it found one. In a bond or a structure the slab's atoms are marked (s) and the layer's (l), and z is from the slab's highest atom under the layer alone. Atoms count as bonded within 1.22 times the sum of their covalent radii plus 0.1 Å, and hollows of different stacking aren't told apart. Wavenumbers are with the slab held still, so by the reduced mass the stretch of a bond to one of its atoms is too low, by up to about half where that atom is much the lighter. The layer is held still too, so the stretch of a heavy atom's bond to one of its light atoms can be several times too low. The layer's copies are spectators, and whatever the equation names is added to them. Every structure has that same count, which stay whole on the slab but are arranged anew, and its energy is taken against the layer alone, as its own search arranged it, which needn't be the lowest way. What is added can squeeze the spectators into the rest of a small cell, which can cost more than on a wide face at this coverage. Only a metal atom that is added, bare or in a complex, may bond to spectators, and not if one of its ligands is their like. Any other bond to one counts as another species, and so as another step. Whether such a layer would form, or last at a process's temperature, isn't tested here.", "the_layer_alone_in_rev-vdW-DF2": {"copies_by_their_bonds": {"P to 1 Si": 3, "P to 1 Mo and 1 Si": 2}}, "known_errors": ["Against 9 binding energies of H, O and small molecules on Ru, Rh and Ir, derived from measurements, the mean absolute error was 0.33 eV (29% of the mean size) in rev-vdW-DF2, 0.49 (43%) in r²SCAN+rVV10, 0.33 (29%) in optB88-vdW and 0.29 (25%) in RPBE. In rev-vdW-DF2, all of them were too strong. RPBE's error is mostly that of NH₃ and two alkanes, which it binds too weakly or not at all. In rev-vdW-DF2, 7 differences between them of over 0.2 eV (0.61 on average) were 25% off, and 100% had the right sign. So rev-vdW-DF2 missed our pass mark (0.2 eV and 25%, with differences under 50% off and 85% right in sign). Trends between faces are barely tested. No measured case had a halogen, a precursor or a large ligand, or was on Mo or a compound.", "That check is of clean faces. Among spectators only two values were checked, water's binding among O on Ru and CO's barrier to burning among O on Rh (with 0.44 of a layer, against the measured 0.5), and the mean absolute error was 0.18 eV (20% of the mean size) in rev-vdW-DF2, 0.33 (37%) in r²SCAN+rVV10, 0.18 (21%) in optB88-vdW and 0.27 (30%) in RPBE. These are too few for a pass.", "A lower arrangement may exist. A fragment that is no step's reactant has seldom had such a start.", "Of 161 random states and tops on covered faces, a search twice as long from another seed found one lower by over 0.1 eV for 29 (18%), by 1.12 eV at most, and only a higher one for 25. It found one for 1 of the 2 that had none.", "In 14 random cases with no spin in the narrower cells, VASP's r²SCAN+rVV10 gave the saddles' heights over their two ends within 0.008 eV of this program's on average (1.0% of their mean size), and 0.04 eV at worst."], "search": "The learned potential PET-MAD relaxed 56 starts, and then 48 changes to the lowest. The starts brought the free molecule down onto the layer or into a hole in it, or took its poses from the clean face, so a lower form may lie behind a barrier. Some were set aside, as a spectator rose out of contact with the slab (17 starts); a spectator broke up (8 starts); two spectators came within bonding distance (1 start). Another learned potential relaxed the lowest again. DFT relaxed 7 of the proposed structures.", "reaction": "SiH3N(CH3)2(g) → SiH3N(CH3)2*", "its_energy_eV": {"covered": {"rev-vdW-DF2": -0.48, "r²SCAN+rVV10": -0.53, "optB88-vdW": -0.62, "RPBE": 0.31, "range": "0.93 eV, 192% of their mean size (0.14 eV without RPBE)", "signs": "differ, but only by RPBE's"}, "clean": {"rev-vdW-DF2": -1.28, "r²SCAN+rVV10": -1.38, "optB88-vdW": -1.3, "RPBE": -0.22}}, "rise_from_the_clean_face_eV": {"rev-vdW-DF2": 0.8, "r²SCAN+rVV10": 0.85, "optB88-vdW": 0.69, "RPBE": 0.53, "range": "0.32 eV, 45% of their mean size (0.16 eV without RPBE)", "signs": "agree"}, "in_rev-vdW-DF2": {"bonded": "no bond to the slab", "bonded_on_the_clean_face": "N to 1 Si", "bonds_to_the_slab_Å": "none, and the nearest contact is 1.93 Å", "own_bonds_Å": {"C1–N5": 1.46, "N5–C6": 1.46, "N5–Si10": 1.7, "Si10–H11": 1.48, "Si10–H12": 1.49, "Si10–H13": 1.58}, "bader_charge_e": 0.16, "bader_charges_e": {"C1": 0.36, "N5": -1.46, "C6": 0.35, "Si10": 2.72}, "work_function_eV": {"the_layer_alone": 4.78, "with_it": 4.09}, "wavenumbers_cm-1": "46 59 79 89 101 122 176 215 271 277 326 362 662 674 703 808 884 906 998 1056 1083 1131 1170 1286 1405 1424 1428 1434 1452 1476 1646 2187 2219 2905 2910 2947 2960 3020 3035", "to_the_nearest_spectators_Å": ["H2–F(l) 2.47", "H11–F(l) 2.72", "Si10–F(l) 3.24"], "structure_Å": "C1 0.00 0.00 5.28; H2 -0.61 -0.90 5.10; H3 -0.62 0.88 5.08; H4 0.28 0.01 6.35; N5 1.20 0.01 4.46; C6 2.09 -1.13 4.67; H7 2.38 -1.18 5.73; H8 1.60 -2.08 4.40; H9 3.00 -1.03 4.07; Si10 1.48 1.14 3.21; H11 0.60 2.32 3.40; H12 2.93 1.43 3.11; H13 1.17 0.66 1.74; F(l) -0.80 -2.44 3.17; F(l) -0.30 4.42 1.92; F(l) 2.68 4.12 2.77"}, "notes": ["SiH3N(CH3)2* is bound differently on the clean face (N to 1 Si), so the two faces' values are of unlike states."], "doubts": ["Some of these results are doubtful; see the notes after them."], "notes_on_the_results": {"doubts": ["SiH3N(CH3)2*, with the layer, moves an atom of the slab by about 0.85 Å, so it doesn't simply lie on the face as that was cut.", "In rev-vdW-DF2 5 of 7 starts of SiH3N(CH3)2* didn't stay as they were. The lowest of those bonded to a spectator, or changed or pushed off one, 0.76 eV below the given state, which may be short-lived."]}, "run_times": ["a search for a fragment's layers with the learned potential PET-MAD (112 atoms): 2,084 s on 16 vCPUs (AMD EPYC).", "anneals by molecular dynamics, and relaxations with a learned potential, and not DFT (104 atoms): 115 s on one shared H100.", "relaxations with a learned potential, and not DFT, 2 runs (104 to 117 atoms): 2 s each on one shared H100.", "rev-vdW-DF2 relaxation of a slab in our DFT code, 12 runs (104 to 117 atoms): 193 to 1,404 s each on 16 vCPUs (AMD EPYC, Intel Xeon).", "rev-vdW-DF2 single point on a slab in our DFT code, with a search for lower electronic states, 6 runs (104 to 117 atoms): 39 to 1,080 s each on 16 vCPUs (AMD EPYC, Intel Xeon).", "a search for a fragment's poses with the learned potential PET-MAD (97 atoms): 1,043 s on 16 vCPUs (AMD EPYC).", "a search for a fragment's poses among spectators with the learned potential PET-MAD (117 atoms): 643 s on 16 vCPUs (Intel Xeon).", "r²SCAN+rVV10 single point on a slab in our DFT code, with a search for lower electronic states, 3 runs (104 to 117 atoms): 157 to 315 s each on 16 vCPUs (AMD EPYC, Intel Xeon).", "optB88-vdW single point on a slab in our DFT code, with a search for lower electronic states, 3 runs (104 to 117 atoms): 56 to 211 s each on 16 vCPUs (AMD EPYC, Intel Xeon).", "RPBE single point on a slab in our DFT code, with a search for lower electronic states, 3 runs (104 to 117 atoms): 80 to 144 s each on 16 vCPUs (Intel Xeon).", "rev-vdW-DF2 force constants of an adsorbate by finite differences in our DFT code, 3 runs (117 atoms): 423 to 535 s each on 16 vCPUs (AMD EPYC, Intel Xeon)."]}